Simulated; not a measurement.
{"formula": "K2O2", "space_group": "Cmce", "property": "relaxed structure and ground state", "method": {"name": "vdW-DF-cx", "program": "VASP 6.6.1", "in_general": "The crystal is relaxed with density functional theory in VASP, a plane-wave PAW code, using vdW-DF-cx, a nonlocal van der Waals functional, with spin. DFT starts from a learned potential's guess (PET-MAD or PET-OMat) where that lies near the starting structure, and from the starting structure too where the guess goes far. A few collinear magnetic orders are tried wherever a moment survives, and the relaxation keeps the starting symmetry unless such an order lowers it. All this is at 0 K, for perfectly ordered crystals, without zero-point energy, spin–orbit coupling or a Hubbard U. VASP gives the energies, forces and stresses, and our own optimiser moves the atoms and the cell, with the stress corrected for the finite cutoff."}, "notes": ["Its formula, as written here, counts as 2 formula units."], "structure": {"cell": {"a": 6.742, "b": 6.956, "c": 6.406}, "sites": [["K", "8e", 0.25, 0.1574, 0.25], ["O", "8f", 0, 0.0878, 0.5701]], "relaxed_in": "vdW-DF-cx", "starting_structure": "a measured one from the Crystallography Open Database", "before_relaxation": {"space_group": "Cmce", "cell": {"a": 6.736, "b": 7.001, "c": 6.479}, "sites": [["K", "8e", 0.25, 0.16, 0.25], ["O", "8f", 0, 0.088, 0.566]]}}, "values": {"volume_Å3_per_atom": 18.78, "density_g_per_cm3": 2.44, "formation_energy_eV_per_atom": -1.168, "band_gap_eV": 2.63, "least_direct_gap_eV": 2.7, "magnetic_order": "none"}, "measured": ["Measured at an unlisted temperature: a = 6.736 Å, b = 7.001 Å and c = 6.479 Å (Wyckoff, Crystal Structures, volume 1, 1963; COD 9008989). The relaxed volume is 1.7% smaller. In the measured cell, the relaxed fractional coordinates put every atom within 0.03 Å of its measured place."], "notes_on_the_results": {"notes": ["Relaxed K₂O₂ (its formula unit is taken as KO): space group Cmce, 8 atoms in the primitive cell, 18.78 Å³ per atom, 2.44 g/cm³", "Neighbours: K has 6 O (2 at 2.66 and 4 at 2.70 Å). O has 1 O at 1.52 Å and 6 K (2 at 2.66 and 4 at 2.70 Å). The shortest K–K distance is 3.37 Å.", "Formation energy: −1.168 eV per atom, from bcc K (space group Im-3m) and O₂ molecules.", "Magnetism: no moments survive from a start with parallel spins.", "Band gap (vdW-DF-cx): 2.63 eV, indirect, from the zone-boundary point k = (0, 1, 0) to a point near k = (0, 0.33, 0). The least direct gap is 2.70 eV, at a point near k = (0, 0.34, 0). Here k is in the reciprocal axes of the conventional cell."]}, "run_times": {"this_calculation": ["VASP, vdW-DF-cx single point, 2 runs (8 atoms): 43 s (32 k-points, spin-polarised, light settings) and 46 s (144 k-points) on 16 vCPUs (AMD EPYC).", "The learned potential PET-OMat, finite-difference Hessian to precondition DFT's relaxation (8 atoms): 11 s on 4 vCPUs (AMD EPYC).", "VASP, vdW-DF-cx relaxation (8 atoms, 32 k-points, 3 steps): 56 s on 16 vCPUs (AMD EPYC).", "VASP, vdW-DF-cx single point with band energies (8 atoms, 72 k-points, bands at 104 k-points): 76 s on 16 vCPUs (AMD EPYC).", "Together these used 60 vCPU-minutes."]}}